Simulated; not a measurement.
{"formula": "PdPt7Bi2P2", "space_group": "I4/mmm", "property": "Bader charges", "method": {"name": "r²SCAN, with Bader's analysis of the density", "program": "our DFT code", "known_error": "In our tests on over 100 crystals, our DFT code's and VASP's mean charges of an element differed by 0.01 e in the median, and by about 0.3 e at most, in perchlorates, where our DFT code's match a calculation with all the electrons."}, "notes": ["Sites are numbered by element in the order of the structure's list, and are given only where an element's atoms differ by 0.05 e or more.", "A Bader charge is not an oxidation state: in a salt it's usually smaller, and in an alloy it also counts how the atoms share the space.", "Our own script averages the atoms' charges, and gives any maximum of the density on a bond between two like atoms of a non-metal or metalloid to those atoms.", "Electrons between the atoms, as in an electride, count as an atom's unless the density has a maximum there.", "The values leave out spin–orbit coupling."], "structure": {"cell": {"a": 3.927, "c": 29.247}, "sites": [["Pd", "2a", 0, 0, 0], ["Pt", "2b", 0, 0, 0.5], ["Pt", "4e", 0, 0, 0.3074], ["Pt", "8g", 0, 0.5, 0.0707], ["Bi", "4e", 0, 0, 0.21], ["P", "4e", 0, 0, 0.3853]], "relaxed_in": "r²SCAN", "starting_structure": "a calculated one from the Alexandria database"}, "values": {"mean_charges_e": {"Pd": 0.18, "Pt": -0.32, "Bi": 0.68, "P": 0.37}, "charges_of_unlike_sites_e": {"Pt1": -0.22, "Pt2": -0.7, "Pt3": -0.16}, "mean_basin_volumes_Å3": {"Pd": 14.1, "Pt": 19.3, "Bi": 23.6, "P": 14.6}}, "ground_state": {"method": "r²SCAN", "program": "our DFT code", "energy_above_hull_meV_per_atom": 24, "magnetic_order": "none"}, "run_times": {"this_property": ["Our DFT code, r²SCAN single point with Bader charges (12 atoms, 400 k-points): 40 s on 4 vCPUs (AMD EPYC)."]}}